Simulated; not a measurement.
{"step": "CHNH* → CNH* + H*", "face": "Co(0001)", "about": "Part of a network of reactions for the thermal atomic layer deposition of Co on itself. The slab was cut from the crystal at rev-vdW-DF2's lattice (a = 2.478, c = 4.003 Å), and is 6.0 Å thick, with its lowest 50% of atoms held. It's a magnet in rev-vdW-DF2, with up to 1.7 μB on an atom, and the learned potentials that proposed its structures take no spin. In rev-vdW-DF2's tests of this slab with Cl, CO and an adatom, a finer k-mesh than the energies' moved an energy of adsorption by up to 0.02 eV (1.2%), a wider cell (where the site was the same) by 0.01 eV (0.7%), and more held layers by 0.02 eV (0.9%), where the percentages are of those energies' mean size. r²SCAN+rVV10 makes the clean slab a stronger magnet than rev-vdW-DF2 does (1.80 μB an atom against 1.67), and can stand apart on it: counted from CH₄ and H₂, it puts a C atom 0.67 eV higher, against at most 0.13 on the pure metals without spin.", "method": "Plane-wave PAW DFT in our DFT code. rev-vdW-DF2 made the structures and vibrations, from starts that learned potentials proposed, and r²SCAN+rVV10, optB88-vdW and RPBE are single points on those structures. optB88-vdW is close kin to rev-vdW-DF2, so their agreement shows little, and RPBE has no dispersion, so it binds large fragments too weakly. A star marks what is adsorbed. Each fragment is alone in its cell on a clean face, where a film that grows is crowded and rough. Energies are electronic, with no zero-point energy unless they say so. The slab is Co64, with its lowest 32 atoms held, in a cell of 0.85 nm² by 22.5 Å, with a dipole correction. Its k-mesh is 2×2 shifted for structures and 3×3 shifted for energies, which are extrapolated from a Gaussian smearing of 0.2 eV. Each energy had a search for lower electronic states. rev-vdW-DF2's also tested for a magnet, and the other methods have spin only where it found one. Wavenumbers are with the slab held still, so by the reduced mass the stretch of a bond to one of its atoms is too low, by up to about half where that atom is much the lighter. Reactants and products are each at their lowest found, and apart, from runs that aren't among those timed here. Atoms count as bonded within 1.22 times the sum of their covalent radii plus 0.1 Å, and hollows of different stacking aren't told apart.", "search": "The learned potential PET-MAD began 18 scans and 40 guesses with the bonds half made, and refined the lowest, which it also tried at 24 other places. Another learned potential climbed from 32 copies of the lowest tops. DFT tried 4 of the lowest paths, and a lower one may exist. Moves between sites and conformers are taken to be faster than the step. One calculator jumped between all these structures, which is the likely cause of any warning on its trajectory's energy.", "known_errors": ["Against 15 barriers of small molecules on Ru, Rh, Ir and NiAl, derived from measurements (three are those of functionals that match molecular beams, one of them RPBE), the mean absolute error was 0.41 eV (46% of the mean size) in rev-vdW-DF2, 0.50 (55%) in r²SCAN+rVV10, 0.35 (39%) in optB88-vdW and 0.16 (18%) in RPBE. On average rev-vdW-DF2 put the 7 from the gas 0.56 eV (77%) too low, the 5 splittings on the surface 0.29 eV (31%) too low and the 3 recombinations 0.28 eV (22%) too high. In rev-vdW-DF2, 29 differences between them of over 0.2 eV (0.87 on average) were 58% off, and 86% had the right sign. So rev-vdW-DF2 missed our pass mark (0.2 eV and 25%, with differences under 50% off and 85% right in sign). RPBE met it. Trends between faces are barely tested. No measured case had a halogen, a precursor or a large ligand, or was on Mo or a silicide.", "A random 162 steps were searched again on PET-MAD alone, about three times as hard and from another seed. In rev-vdW-DF2 its top was over 0.1 eV lower (about 14% of a typical barrier) in 24, and that much higher in 11. Only 10 of the lower ones were converged saddles that lead to the products, and those were at most 0.5 eV lower.", "As a test of the program alone, VASP made r²SCAN+rVV10 single points on the same structures for 1099 steps of smaller fragments without spin. Its barriers differed from our DFT code's by a mean 0.004 eV (0.6% of their mean size), and by at most 0.03."], "outcome": "The top is a saddle that was converged on DFT's forces, with a negative curvature along its mode. DFT relaxations from its two sides gave the structures before and after it. Those could stop at 0.05 eV/Å, so either may be a shelf and no true minimum.", "top_above_the_reactants_eV": {"rev-vdW-DF2": 0.8, "r²SCAN+rVV10": 1.09, "optB88-vdW": 0.8, "RPBE": 0.72, "range": "0.37 eV, 43% of their mean size (0.29 eV without RPBE)"}, "reaction_energy_eV": {"rev-vdW-DF2": 0.11, "r²SCAN+rVV10": 0.29, "optB88-vdW": 0.06, "RPBE": -0.1, "range": "0.39 eV, 279% of their mean size (0.23 eV without RPBE)", "signs": "differ, but only by RPBE's"}, "rates": {"about": "By transition-state theory, at kT/h over the highest in free energy of the top and the two sides, with no tunnelling, diffusion or count of equivalent paths. Where two fragments meet, a constant is per site, and is to be multiplied by both coverages. The adsorbate's atoms vibrate harmonically on a rigid slab, with imaginary modes and those under 50 cm⁻¹ raised to that, which understates the entropy of what is loosely bound.", "°C": [200, 300, 400], "forward": {"rev-vdW-DF2_zero_point_change_to_the_top_eV": -0.16, "rev-vdW-DF2_prefactor_over_the_top_at_300_°C_per_s": "1.8e+13", "log10_rate_constant_per_s": {"rev-vdW-DF2": [6.3, 7.6, 8.5], "r²SCAN+rVV10": [3.2, 5.0, 6.3], "optB88-vdW": [6.3, 7.6, 8.5], "RPBE": [7.2, 8.3, 9.1], "range": [4.0, 3.3, 2.8], "range_without_RPBE": [3.1, 2.6, 2.2]}}, "backward": {"rev-vdW-DF2_zero_point_change_to_the_top_eV": 0.01, "rev-vdW-DF2_prefactor_over_the_top_at_300_°C_per_s": "2.2e+12", "log10_rate_constant_per_s": {"rev-vdW-DF2": [4.8, 6.1, 7.1], "r²SCAN+rVV10": [3.7, 5.2, 6.3], "optB88-vdW": [4.4, 5.8, 6.8], "RPBE": [3.5, 5.1, 6.1], "range": [1.3, 1.0, 1.0], "range_without_RPBE": [1.1, 0.9, 0.8]}}}, "in_rev-vdW-DF2": {"apart": {"CHNH*": "C to 3 Co; N to 3 Co", "CNH*": "C to 3 Co", "H*": "H to 3 Co"}, "along_the_path": {"before": {"eV_against_the_top_on_the_structures_mesh": -0.74, "parting_C1–H2_Å": 1.1, "bonded": "C to 3 Co; N to 2 Co"}, "top": {"eV_against_the_top_on_the_structures_mesh": 0.0, "parting_C1–H2_Å": 1.51, "bonded": "C to 3 Co; H to 1 Co; N to 1 Co"}, "after": {"eV_against_the_top_on_the_structures_mesh": -0.72, "parting_C1–H2_Å": 2.85, "bonded": "C to 3 Co; H to 3 Co"}}, "at_the_top": {"bonds_to_the_slab_Å": {"C1–Co(s)": [1.85, 1.93, 1.98], "H2–Co(s)": [1.54], "N3–Co(s)": [2.14]}, "own_bonds_Å": {"C1–N3": 1.3, "N3–H4": 1.03}, "bader_charge_e": -0.58, "bader_charges_e": {"C1": 0.2, "H2": -0.05, "N3": -1.11, "H4": 0.39}, "work_function_eV": {"clean": 5.21, "with_it": 4.86}, "d_band_centre_of_the_bonded_atoms_when_clean_eV": -1.39, "moment_of_the_cell_μB": {"clean": 106.89, "with_it": 105.12}, "largest_move_of_a_slab_atom_Å": 0.09, "wavenumbers_cm-1": "700i 153 186 299 341 437 555 611 977 1429 1821 3326", "structure_Å": "C1 0.00 0.00 1.29; H2 0.06 1.48 1.61; N3 -0.71 -0.71 2.11; H4 -1.32 -0.23 2.79; Co(s) -1.32 -0.83 0.07; Co(s) -0.02 1.40 0.08; Co(s) 1.24 -0.78 0.04"}}, "run_times": ["a search for a fragment's poses with the learned potential PET-MAD (68 atoms): 248 s on 16 vCPUs (Intel Xeon).", "a search for a step's saddles with the learned potential PET-MAD (68 atoms): 713 s on 16 vCPUs (AMD EPYC).", "rev-vdW-DF2 search for a saddle and its ends in our DFT code, with the learned potential PET-MAD choosing the steps, 2 runs (68 atoms): 1,345 to 1,867 s each on 16 vCPUs (Intel Xeon).", "rev-vdW-DF2 relaxation of a slab in our DFT code (64 atoms): 82 s on 16 vCPUs (Intel Xeon).", "rev-vdW-DF2 single point on a slab in our DFT code, with a search for lower electronic states, 3 runs (64 to 68 atoms): 138 to 294 s each on 16 vCPUs (AMD EPYC, Intel Xeon).", "r²SCAN+rVV10 single point on a slab in our DFT code, with a search for lower electronic states, 2 runs (64 to 68 atoms): 241 to 383 s each on 16 vCPUs (AMD EPYC, Intel Xeon).", "optB88-vdW single point on a slab in our DFT code, with a search for lower electronic states, 2 runs (64 to 68 atoms): 277 to 482 s each on 16 vCPUs (Intel Xeon).", "RPBE single point on a slab in our DFT code, with a search for lower electronic states, 2 runs (64 to 68 atoms): 124 to 187 s each on 16 vCPUs (AMD EPYC, Intel Xeon).", "searches for saddles and their ends with a learned potential, and not DFT (68 atoms): 17 s on one shared H100.", "rev-vdW-DF2 force constants of an adsorbate by finite differences in our DFT code (68 atoms): 637 s on 16 vCPUs (AMD EPYC)."]}